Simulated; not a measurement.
{"formula": "W3MoSe4S4", "space_group": "P3m1", "property": "refractive index and optical absorption", "method": {"name": "r²SCAN with spin–orbit coupling, by independent particles, with the shift that would give HSE06's gap without the coupling, and without excitons, local fields or phonons", "program": "dft", "known_error": "In our tests it missed 15 measured gaps of compounds of Tl, Pb or Bi by 0.4 eV on average, mostly too low, and eight refractive indices were 4% too high."}, "notes": ["Each transition is smeared by 0.1 eV, which limits how well an onset is placed.", "Local fields would lower the index and the absorption most for light polarised perpendicular to its layers. In our tests on four layered semiconductors, that index less the one within the layers was 0.2 to 0.6 too high, so a large birefringence may be half the real one, and a small one many times too small or of the wrong sign.", "The onsets share the error of HSE06's gap. In our tests on 150 semiconductors to which it gave 1 to 4 eV, HSE06 missed the measured gap by 0.3 eV on average, and was up to about 1 eV too narrow in ionic ones.", "The remaining notes are on the crystal's structure and ground state.", "With spin–orbit coupling a gap in r²SCAN+rVV10 is usually too narrow, so it needn't be nearer the real one than the gap without."], "caution": "Some of these results are doubtful; see the notes after them.", "structure": {"cell": {"a": 3.232, "c": 25.643}, "sites": [["W", "1a", 0, 0, 0], ["W", "1a", 0, 0, 0.4918], ["W", "1b", "1/3", "2/3", 0.2501], ["Mo", "1b", "1/3", "2/3", 0.7416], ["Se", "1a", 0, 0, 0.6759], ["Se", "1a", 0, 0, 0.8072], ["Se", "1b", "1/3", "2/3", 0.0659], ["Se", "1b", "1/3", "2/3", 0.9341], ["S", "1a", 0, 0, 0.1899], ["S", "1a", 0, 0, 0.3102], ["S", "1b", "1/3", "2/3", 0.4316], ["S", "1b", "1/3", "2/3", 0.5519]], "relaxed_in": "r²SCAN+rVV10", "starting_structure": "a calculated one from the Alexandria database"}, "values": {"refractive_index_at_long_wavelengths": 3.45, "electronic_permittivity": 11.9, "refractive_index_at_589_nm": 4.24, "refractive_index_at_589_nm_by_polarisation": {"across c": 4.67, "along c": 3.21}, "birefringence_at_long_wavelengths": 0.732, "birefringence_at_589_nm": 1.455, "abbe_number": null, "onset_of_direct_absorption_at_1_per_μm_eV": 1.73, "onset_above_band_gap_eV": 0.71, "onset_of_direct_absorption_at_10_per_μm_eV": 2.21, "direct_absorption_at_589_nm_per_μm": 6.4, "efficiency_of_an_ideal_solar_cell_0.5_μm_thick_by_direct_absorption_percent": 14.9}, "ground_state": {"method": "r²SCAN+rVV10", "program": "dft", "energy_above_hull_meV_per_atom": 14, "magnetic_order": "none"}, "notes_on_the_results": {"notes": ["Every transition is moved up by 0.29 eV, which without the coupling would make the least direct gap 1.27 eV, as in HSE06. The coupling narrows r²SCAN's least direct gap by 0.25 eV, to 0.73 eV, which the shift makes 1.02 eV. The band gap is taken as 1.02 eV too, since the change in r²SCAN's would leave the one in HSE06 at 1.07 eV, above that direct gap.", "Direct absorption that is under 1 per μm, but can still matter in a thick piece, begins at the least direct gap of 1.02 eV.", "Some polarisation reaches 1 per μm at 1.71 eV, and at 2.35 eV all of them do, a spread of 0.63 eV. By axis, it is first reached at 1.71 eV across c and 2.35 eV along c.", "Up to 8 eV, the mean ε₂, smoothed by 0.1 eV, has peaks of 14 at 3.6 eV and 12 at 5.2 eV.", "Light of 589 nm lies above the direct gap, so the index there is the real part of a complex one, which we haven't tested and which can change fast with the wavelength. The mean index rises by 0.3064 from 656 to 486 nm, for an Abbe number of 10.6, which doesn't count, since the crystal absorbs at or near those wavelengths.", "Sunlight (AM1.5G) offers 47.1 mA/cm² above the band gap of 1.02 eV, of which a film 500 nm thick on a mirror, with no reflection at its front, absorbs 22.8. With only the radiative loss of a perfect absorber with that gap, a film's efficiency would be 14.9%.", "Without the coupling, by the same functional and shift, absorption would reach 1 per μm at 1.93 eV, which is 0.72 eV above its band gap of 1.21 eV; the spread between polarisations would be 0.60 eV; at 589 nm the absorption would be 7.2 per μm and the index 4.30; a film's efficiency would be 14.5%.", "The remaining notes are on the crystal's structure and ground state.", "The crystal's relaxation moved far from the starting structure.", "At its size, the gap in r²SCAN+rVV10 is typically 20 to 40% too narrow, by our tests, and can be under half the real one."]}, "run_times": {"this_property": ["r²SCAN single point, 2 runs (12 atoms): 8 s (49 k-points) and 17 s (225 k-points) on 4 vCPUs (AMD EPYC).", "r²SCAN single point with band energies (12 atoms, 144 k-points, bands at 122 k-points): 20 s on 16 vCPUs (AMD EPYC).", "r²SCAN single point with band energies (12 atoms, 144 k-points, bands at 21 k-points): 25 s on 4 vCPUs (AMD EPYC).", "HSE06 single point with band energies (12 atoms, 144 k-points, bands at 3 k-points): 89 s on 16 vCPUs (AMD EPYC).", "HSE06 single point (12 atoms, 144 k-points): 35 s on 16 vCPUs (AMD EPYC).", "r²SCAN+SOC single point with band energies (12 atoms, 144 k-points, with a search for the band edges over many further k-points): 25 s on 16 vCPUs (AMD EPYC).", "r²SCAN+SOC single point with independent-particle optics (12 atoms, 225 k-points, 6,075-point k-mesh for the optics, 276 bands): 15 min on 16 vCPUs (AMD EPYC).", "r²SCAN single point with independent-particle optics (12 atoms, 225 k-points, 6,075-point k-mesh for the optics, 138 bands): 1.8 min on 16 vCPUs (AMD EPYC).", "r²SCAN single point with independent-particle optics (12 atoms, 144 k-points, 138 bands, k·p interpolation between the k-points): 45 s on 4 vCPUs (AMD EPYC).", "Together these used 5.4 vCPU-hours."]}}